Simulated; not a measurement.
{"title": "Solution and diffusion of He in amorphous TaN", "host": "amorphous TaN", "guest": "He", "method": "Plane-wave PAW DFT in VASP 6.6.1, as means over periodic cells of 100 to 120 atoms that learned potentials quenched. The learned potential PET-MAD-S 1.6 mapped the guest's sites and hops. r²SCAN chose among them, and relaxed the lowest site and the highest saddle. PBEsol and RPBE are single points on those structures, scaled to their own volumes of the host, and may themselves prefer others. The searches, relaxations and vibrations used 400 eV, the k-point (¼, ¼, ¼), Gaussian smearing of 0.15 eV and, for most elements, cheaper PAW files. The final single points used 500 eV, a shifted 2×2×2 mesh and smearing of 0.1 eV, extrapolated to none, with the files He_GW, N_GW_new, Ta_pv. Atoms were moved without spin. r²SCAN's final run was repeated from starting moments for the glass alone, and for another structure if that or a rough test of its own gained over 0.01 eV. The lower counts, and the other methods have no spin. r²SCAN favours moments, so a few μB in a cell needn't mean that the real glass is magnetic. The potential's own forces on the glass alone were subtracted from it, and we added weak springs against the glass's rearrangements, which it puts too low. Sites and tops were ranked by DFT's single points, less the potential's estimate of their further relaxation, and it also chose the steps of DFT's relaxations. The highest saddle was converged on DFT's forces, has a negative curvature along its mode, and was relaxed to both sides. The energies of the other sites and tops are r²SCAN's single points at structures that the potential relaxed, and so are too high, and can lie over the converged saddle. The chain's neighbours and jumps are all the potential's, and its sample of places is spread evenly over the potential's ranking.", "lab_check": "This sort of case hasn't been checked against measurements. For H in metallic glasses, the same calculation mostly gave barriers that were too high, by 30 to 80%, and too low a D.", "known_errors": "Six cells with H, O or F were repeated in r²SCAN in four ways: on a 3×3×3 mesh, at 600 eV with more exact PAW files, relaxed on the final settings, and in a second program (our DFT code). The activation energy of diffusion moved by at most 0.08 eV or 6%, and the solution energy by at most 0.03 eV or 14% for H, and 0.11 eV or 3% for O and F. The search can err by more. A harder map, from another seed, changed neither energy in three cells with H. In six with O or F it left the solution energy alone, and changed the activation energy by −7 to +3%, or once by −13% through a fall of the glass's own. In three with Cl it moved the solution energy by −0.9 to +0.2 eV (up to 70%), and the activation energy by −8 to +39%. Relaxing four more sites in DFT gave a lower total energy in 2 of 12 cells with O or F, by 8 and 24% of the activation energy, perhaps through falls of the glass's own. No other guest had these tests. They came before a further search, with the guest in each host atom's place, which a cell names if it had it. Between the cells of one glass, the activation energy of diffusion has a standard deviation of about 15%. The solution energy's is 0.06 eV for H in alloys and 0.2 eV in nitrides and carbides (of a typical 0.4 eV), 0.2 to 0.3 eV for N, O and F (about 10%), 0.3 to 0.4 eV for B, C and Cl (35 to 50%), and 0.2, 0.45 and 0.7 eV for He, S and Ar (about 20%). Br's is 0.7 eV, as large as its typical value. A smaller difference between two hosts may be chance.", "the_host": {"cells": "3 periodic cells with no surface, chosen from four or five for a low energy and no strong Bragg peak, though so small a cell can be partly ordered or demixed. Learned potentials quenched them from the melt (NEP89, under 1 GPa, at about 600 K/ps; PET-MAD-S 1.6 at about 300 K/ps), with springs to keep hot anions from pairing. The learned PET-MAD-S 1.6 annealed each briefly and kept whichever of 430 or more local disturbances, swaps of unlike atoms among them, lowered it, and r²SCAN relaxed it to about zero stress, in our DFT code, which also gave its density and modulus. Such a glass can still settle further, and a deposited film can be more porous, less pure or crystalline.", "atoms_in_a_cell": {"N": 56, "Ta": 56}, "density_g_cm3": 13.41, "rough_bulk_modulus_GPa": 250.0}, "definitions": "The guest is one added, neutral atom in a cell of fixed size. No atom is taken out, so a slow reaction with the film could end lower. Its solution energy is that of the lowest site found, over the glass and one atom's share of He gas, in the same method. The activation energy of permeation is that of the highest saddle on the lowest chain of hops found that repeats without end, in whichever direction is easiest, from the same zero, and can be negative. That of diffusion is the difference of the two. Both are for a dilute guest that has found the lowest site, with no pores, surfaces or other guests, and none of the three includes vibrations. A chain restores the glass once in each period, so any easier way that leaves it changed, as by trading places with its atoms, is missed. Sites at which the potential shows that the glass has had a fall of its own aren't used. Where DFT still finds that the glass's moves at the site or the saddle lower it without the guest, that energy counts from the lower glass. The guest's own damage can hide such a fall, and none is taken out of the total energies of the chain and the other places. Vibrations are the guest's own, harmonic, with the host held, and at the saddle the two highest count. All three can be real there, since the unstable mode also moves the host. A zero-point term is to be added to its energy. D can be off by several orders of magnitude, and by most when cold. It's the chain's mean squared jump times the quantum harmonic rate from the lowest site over the highest saddle, with no tunnelling, no other sites filled and no other saddles. Its mean over the cells is geometric. A partial volume comes from the rise in pressure and the host's rough bulk modulus, and so does the estimated change at a relaxed volume, which isn't included in any value. Neighbours are at most 15% farther than the nearest atom, or 28% once each distance is divided by the sum of the two covalent radii. atoms_near gives the x, y and z from the guest, in Å, of the atoms within 3.4 Å. Charges are Bader's.", "means_over_the_cells": {"solution_energy_eV": {"r²SCAN": 0.7, "PBEsol": 0.69, "RPBE": 0.89}, "activation_energy_of_permeation_eV": {"r²SCAN": 3.87, "PBEsol": 3.69, "RPBE": 3.99}, "activation_energy_of_diffusion_eV": {"r²SCAN": 3.17, "PBEsol": 3.01, "RPBE": 3.1}, "zero-point_terms_eV": {"r²SCAN": {"solution_energy": 0.07, "activation_energy_of_permeation": 0.1, "activation_energy_of_diffusion": 0.03}}, "log10_of_D_in_m²_per_s": {"25 °C": {"r²SCAN": -60.7, "PBEsol": -57.9, "RPBE": -59.6, "spread": 2.7}, "100 °C": {"r²SCAN": -49.8, "PBEsol": -47.6, "RPBE": -48.9, "spread": 2.2}, "400 °C": {"r²SCAN": -30.6, "PBEsol": -29.4, "RPBE": -30.1, "spread": 1.2}}, "log10_of_the_ideal_gas's_pressure_in_bar_that_half_fills_the_lowest_site": {"25 °C": {"r²SCAN": 18.4, "PBEsol": 18.1, "RPBE": 21.5, "spread": 3.4}, "100 °C": {"r²SCAN": 15.9, "PBEsol": 15.6, "RPBE": 18.4, "spread": 2.7}, "400 °C": {"r²SCAN": 11.4, "PBEsol": 11.3, "RPBE": 12.8, "spread": 1.5}}}, "methods_agree_on_the_sign_of": {"solution_energy": true, "activation_energy_of_permeation": true}, "methods'_spread_as_a_%_of_the_activation_energy_of_diffusion": 5, "by_cell": {"cell 1": {"search": "On the potential, 220 starts, 100 shakes of the lower sites and 122 rough paths gave sites at 44 places over 1 Å apart, and 26 saddles. No saddles were found to join 4 of the paths that were refined, which count by their highest points. Of its 62 minima, 1 wasn't used, as the glass there had made a move that, on the potential, also lowers it without the guest. In its further search for the lowest site, 1445 starts had the guest in a host atom's place, and that atom in a hole beside it.", "solution_energy_eV": {"r²SCAN": 0.67, "PBEsol": 0.64, "RPBE": 0.82}, "activation_energy_of_permeation_eV": {"r²SCAN": 3.57, "PBEsol": 3.13, "RPBE": 3.6}, "activation_energy_of_diffusion_eV": {"r²SCAN": 2.9, "PBEsol": 2.49, "RPBE": 2.77}, "r²SCAN": {"lowest_site": {"neighbours_Å": "N 2.38, N 2.52, N 2.53, N 2.58, Ta 2.64, N 2.67, N 2.70, Ta 2.77, Ta 2.87, Ta 3.02, Ta 3.12, Ta 3.12, Ta 3.18, Ta 3.35, Ta 3.36", "charge_e": -0.07, "cell's_moment_μB": {"with_the_guest": 0.0, "glass_alone": 0.0}, "wavenumbers_per_cm": "270, 373, 458", "partial_volume_Å³": 2.0, "estimated_change_at_a_relaxed_volume_eV": -0.01, "host's_largest_move_Å": "N 0.05", "without_the_guest": "the glass relaxes back", "atoms_near": "N 1.53 -1.80 -0.29; N -0.86 2.34 0.36; N -1.00 0.34 2.29; N -2.58 0.16 0.02; Ta 0.66 1.87 1.74; N -1.24 -2.33 -0.44; N 1.86 0.25 1.94; Ta -1.99 -1.35 1.37; Ta 0.17 -2.09 -1.96; Ta 0.55 2.53 -1.55; N 1.90 2.41 0.01; Ta 2.74 -0.40 -1.45; Ta 0.49 -1.03 2.91; Ta -2.30 1.74 -1.34; Ta 0.20 -3.26 0.75; Ta -2.45 1.60 1.65; N 1.15 -0.63 -3.09; Ta -2.70 -1.31 -1.55"}, "highest_saddle": {"neighbours_Å": "Ta 1.91, N 2.08, Ta 2.27", "charge_e": -0.12, "cell's_moment_μB": {"with_the_guest": 0.0, "glass_alone": 0.0}, "wavenumbers_per_cm": "268, 569, 783", "partial_volume_Å³": 3.8, "estimated_change_at_a_relaxed_volume_eV": -0.03, "host's_largest_move_Å": "Ta 1.11", "without_the_guest": "the glass relaxes to another state, at +0.35 eV on the searches' settings", "atoms_near": "Ta 0.06 1.30 1.40; N -1.01 -0.44 -1.76; N -0.04 2.09 -0.70; Ta 0.42 -1.91 -1.16; N -1.23 -0.63 1.82; Ta -2.26 -1.07 -0.08; Ta 2.72 0.14 -0.03; Ta 0.70 1.16 -2.37; N 1.81 -0.47 -1.99; Ta -0.24 -2.52 1.44; N 2.24 1.51 1.58; Ta -2.78 1.00 1.64; N 2.50 1.88 -1.29"}, "total_energies_over_the_lowest_site's_on_the_searches'_settings_eV": {"an_even_sample_of_the_places": [["2 N, 1 Ta", 0.75], ["1 N, 3 Ta", 1.53], ["1 Ta", 1.91], ["2 N, 2 Ta", 2.46], ["1 N, 1 Ta", 2.23], ["3 N, 2 Ta", 2.66], ["1 N, 1 Ta", 3.22], ["4 N, 1 Ta", 3.0], ["4 N, 3 Ta", 3.64], ["1 N, 4 Ta", 4.71]], "one_period_of_the_chain": [{"from": "1 Ta", "site_eV": 1.91, "jump_Å": 3.3, "through": "2 Ta", "converged_saddle_eV": 2.73}, {"from": "1 Ta", "site_eV": 2.41, "jump_Å": 3.7, "through": "1 N, 2 Ta", "top_eV": 2.84}, {"from": "4 N, 1 Ta", "site_eV": 0.98, "jump_Å": 0.6, "through": "5 N, 1 Ta", "top_eV": 2.3}, {"from": "4 N, 1 Ta", "site_eV": 1.8, "jump_Å": 3.3, "through": "3 N, 7 Ta", "top_eV": 2.46}, {"from": "3 N, 3 Ta", "site_eV": 1.19, "jump_Å": 2.7, "through": "3 N, 3 Ta", "rough_path's_top_eV": 1.98}, {"from": "2 N, 2 Ta", "site_eV": 1.79, "jump_Å": 2.3, "through": "4 N, 3 Ta", "rough_path's_top_eV": 3.1}]}}}, "cell 2": {"search": "On the potential, 220 starts, 100 shakes of the lower sites and 152 rough paths gave sites at 50 places over 1 Å apart, and 43 saddles. No saddles were found to join 2 of the paths that were refined, which count by their highest points. In its further search for the lowest site, 1455 starts had the guest in a host atom's place, and that atom in a hole beside it.", "solution_energy_eV": {"r²SCAN": 0.56, "PBEsol": 0.55, "RPBE": 0.75}, "activation_energy_of_permeation_eV": {"r²SCAN": 4.44, "PBEsol": 4.29, "RPBE": 4.61}, "activation_energy_of_diffusion_eV": {"r²SCAN": 3.88, "PBEsol": 3.74, "RPBE": 3.85}, "r²SCAN": {"lowest_site": {"neighbours_Å": "N 2.36, N 2.40, N 2.48, N 2.53, N 2.57, N 2.63, Ta 2.81, Ta 2.81, Ta 2.89, Ta 3.00, Ta 3.08, Ta 3.13, Ta 3.22, Ta 3.36, Ta 3.36, Ta 3.37", "charge_e": -0.05, "cell's_moment_μB": {"with_the_guest": 0.0, "glass_alone": 0.0}, "wavenumbers_per_cm": "249, 404, 502", "partial_volume_Å³": 1.6, "estimated_change_at_a_relaxed_volume_eV": -0.01, "host's_largest_move_Å": "N 0.05", "without_the_guest": "the glass relaxes back", "atoms_near": "N -1.31 1.70 0.98; N 0.07 -1.77 -1.62; N 2.13 -1.27 -0.09; N 1.60 0.35 1.93; N -0.27 -2.20 1.31; N 1.59 2.03 -0.51; N -2.45 -0.36 -1.17; Ta -1.70 -2.19 -0.44; Ta -0.87 -0.22 -2.66; Ta 0.93 2.20 1.63; Ta 2.93 0.62 0.25; N -1.07 1.82 -2.24; Ta -2.44 1.73 -0.74; Ta 1.69 -1.74 1.98; Ta 2.16 -1.14 -2.09; N 1.09 0.46 -3.02; Ta -2.08 0.64 2.56; Ta 0.94 -3.22 -0.29; Ta 0.09 3.21 -1.02"}, "highest_saddle": {"neighbours_Å": "N 1.92, Ta 1.93, N 1.94, Ta 2.02, Ta 2.05, N 2.13", "charge_e": -0.13, "cell's_moment_μB": {"with_the_guest": 0.0, "glass_alone": 0.0}, "wavenumbers_per_cm": "265i, 717, 1003", "partial_volume_Å³": 3.9, "estimated_change_at_a_relaxed_volume_eV": -0.03, "host's_largest_move_Å": "Ta 0.24", "without_the_guest": "the glass relaxes back", "atoms_near": "N 0.04 -1.86 0.46; Ta 0.29 1.09 -1.57; N -1.22 1.51 -0.03; Ta -1.35 -0.16 1.49; Ta 1.80 -0.67 0.73; N 1.65 1.34 -0.05; Ta 0.55 -2.11 -1.60; Ta -2.46 0.29 -1.21; N -1.52 -1.47 -1.94; N -0.67 1.41 2.74; N 0.65 -0.39 -3.09; Ta -1.95 -2.64 -0.19; Ta 1.43 1.99 2.21"}, "total_energies_over_the_lowest_site's_on_the_searches'_settings_eV": {"an_even_sample_of_the_places": [["3 N, 1 Ta", 0.73], ["5 N, 3 Ta", 1.38], ["3 N, 3 Ta", 2.51], ["3 N, 2 Ta", 2.4], ["3 N, 2 Ta", 2.82], ["1 N, 4 Ta", 3.15], ["1 N, 4 Ta", 3.24], ["1 N, 3 Ta", 3.82], ["2 N, 2 Ta", 4.01], ["1 N, 3 Ta", 4.18]], "one_period_of_the_chain": [{"from": "3 N, 3 Ta", "site_eV": 2.9, "jump_Å": 2.4, "through": "2 N, 3 Ta", "converged_saddle_eV": 3.7}, {"from": "2 N, 3 Ta", "site_eV": 3.14, "jump_Å": 3.6, "through": "1 N, 2 Ta", "converged_saddle_eV": 3.58}, {"from": "3 N, 2 Ta", "site_eV": 1.02, "jump_Å": 1.7, "through": "2 N, 4 Ta", "top_eV": 0.97}, {"from": "3 N, 1 Ta", "site_eV": 0.73, "jump_Å": 1.8, "through": "3 N, 1 Ta", "top_eV": 0.7}, {"from": "6 N, 10 Ta", "site_eV": 0.01, "jump_Å": 0.0, "saddle": "none on the potential"}, {"from": "6 N, 10 Ta", "site_eV": 0.68, "jump_Å": 5.1, "through": "3 N, 3 Ta", "top_eV": 3.38}, {"from": "2 N, 1 Ta", "site_eV": 2.12, "jump_Å": 3.5, "through": "1 N, 2 Ta", "top_eV": 3.11}, {"from": "4 N, 1 Ta", "site_eV": 0.21, "jump_Å": 3.9, "through": "2 N, 2 Ta", "top_eV": 1.03}, {"from": "4 N, 5 Ta", "site_eV": 0.87, "jump_Å": 3.0, "through": "2 N, 3 Ta", "top_eV": 1.91}, {"from": "3 N, 2 Ta", "site_eV": 1.84, "jump_Å": 3.7, "through": "1 N, 1 Ta", "rough_path's_top_eV": 3.38}, {"from": "1 N, 4 Ta", "site_eV": 3.15, "jump_Å": 2.4, "through": "1 N, 4 Ta", "top_eV": 3.49}]}}}, "cell 3": {"search": "On the potential, 220 starts, 100 shakes of the lower sites and 150 rough paths gave sites at 52 places over 1 Å apart, and 42 saddles. In its further search for the lowest site, 1451 starts had the guest in a host atom's place, and that atom in a hole beside it.", "solution_energy_eV": {"r²SCAN": 0.89, "PBEsol": 0.87, "RPBE": 1.1}, "activation_energy_of_permeation_eV": {"r²SCAN": 3.62, "PBEsol": 3.66, "RPBE": 3.78}, "activation_energy_of_diffusion_eV": {"r²SCAN": 2.73, "PBEsol": 2.79, "RPBE": 2.68}, "r²SCAN": {"lowest_site": {"neighbours_Å": "N 2.16, N 2.30, N 2.33, N 2.41, Ta 2.49, Ta 2.65, Ta 2.97, Ta 3.01, Ta 3.06, Ta 3.09", "charge_e": -0.05, "cell's_moment_μB": {"with_the_guest": 0.0, "glass_alone": 0.0}, "wavenumbers_per_cm": "244, 429, 617", "partial_volume_Å³": 2.0, "estimated_change_at_a_relaxed_volume_eV": -0.01, "host's_largest_move_Å": "N 0.14", "without_the_guest": "the glass relaxes back", "atoms_near": "N 1.87 -0.72 -0.81; N -2.16 0.69 -0.42; N 0.37 1.37 1.85; N 0.12 -1.88 1.51; Ta -1.40 -0.38 -2.03; Ta -1.61 1.57 1.41; N -1.14 -2.19 -1.02; N 1.62 2.06 -0.76; N -0.42 1.39 -2.59; Ta 1.61 0.65 -2.41; Ta -0.29 -0.53 2.94; Ta 2.11 -2.03 0.90; Ta 0.88 -2.34 -1.81; N -2.16 -0.12 2.39"}, "highest_saddle": {"neighbours_Å": "Ta 1.81, Ta 2.00", "charge_e": -0.11, "cell's_moment_μB": {"with_the_guest": 0.0, "glass_alone": 0.0}, "wavenumbers_per_cm": "477, 664, 1077", "partial_volume_Å³": 7.8, "estimated_change_at_a_relaxed_volume_eV": -0.08, "host's_largest_move_Å": "N 1.01", "without_the_guest": "the glass relaxes back", "atoms_near": "Ta -1.56 -0.24 0.88; Ta 1.51 0.81 1.03; N 1.80 -1.03 0.13; N 1.06 1.54 -0.92; N -1.80 1.15 -0.71; N -0.48 1.43 1.79; Ta 1.56 -0.45 -1.83; Ta -0.50 -2.60 -0.51; Ta -1.83 -0.50 -2.05; Ta -0.60 2.76 0.21; N -0.18 -0.16 -3.24; N -2.02 -2.37 1.22; N 1.21 -2.54 -1.85; Ta -0.12 0.02 3.38"}, "total_energies_over_the_lowest_site's_on_the_searches'_settings_eV": {"an_even_sample_of_the_places": [["3 N, 1 Ta", 0.66], ["1 N, 2 Ta", 1.41], ["4 N, 3 Ta", 1.75], ["4 N, 2 Ta", 1.92], ["3 N, 2 Ta", 2.31], ["1 N, 4 Ta", 2.47], ["2 N, 2 Ta", 2.41], ["2 N, 3 Ta", 2.86], ["3 Ta", 3.38], ["1 N, 4 Ta", 4.24]], "one_period_of_the_chain": [{"from": "1 N, 2 Ta", "site_eV": 3.36, "jump_Å": 1.6, "through": "1 N, 2 Ta", "converged_saddle_eV": 2.83}, {"from": "2 N, 2 Ta", "site_eV": 2.83, "jump_Å": 1.3, "through": "3 N, 4 Ta", "top_eV": 2.89}, {"from": "3 N, 2 Ta", "site_eV": 2.31, "jump_Å": 1.4, "through": "3 N, 3 Ta", "top_eV": 2.29}, {"from": "2 N, 3 Ta", "site_eV": 2.11, "jump_Å": 1.4, "through": "2 N, 1 Ta", "top_eV": 2.24}, {"from": "2 N, 2 Ta", "site_eV": 2.25, "jump_Å": 1.4, "through": "3 N, 4 Ta", "top_eV": 2.35}, {"from": "3 N, 4 Ta", "site_eV": 2.0, "jump_Å": 2.2, "through": "3 N, 5 Ta", "top_eV": 2.03}, {"from": "2 N, 3 Ta", "site_eV": 1.47, "jump_Å": 3.2, "through": "3 Ta", "converged_saddle_eV": 2.83}, {"from": "2 N, 2 Ta", "site_eV": 2.46, "jump_Å": 0.6, "through": "2 N, 2 Ta", "top_eV": 2.41}, {"from": "1 N, 1 Ta", "site_eV": 2.14, "jump_Å": 1.5, "saddle": "none on the potential"}, {"from": "3 N, 3 Ta", "site_eV": 1.55, "jump_Å": 0.6, "through": "2 N, 3 Ta", "top_eV": 2.85}, {"from": "2 N, 3 Ta", "site_eV": 2.82, "jump_Å": 0.3, "through": "2 N, 3 Ta", "top_eV": 2.74}, {"from": "2 N, 2 Ta", "site_eV": 2.65, "jump_Å": 1.3, "through": "1 N, 2 Ta", "converged_saddle_eV": 2.56}]}}}}, "doubts": ["Some of these results are doubtful; see the notes after them."], "notes_on_the_results": {"doubts": ["In cell 1, DFT didn't join one of the chain's converged saddles to both sites of its hop, so that hop may have a higher one.", "In cell 2, a site of the chain moved over 1 Å from all its sites when DFT relaxed it, so the chain may not join there as it does on the potential.", "In cell 3, the motion across the highest saddle is chiefly that of the host's atoms, so the guest's own vibrations give a poor prefactor."]}, "run_times": ["r²SCAN relaxation of the glass alone, in VASP, 3 runs (112 atoms): 322 to 523 s each on 16 vCPUs (AMD EPYC, Intel Xeon).", "a map of the guest's sites and hops on the learned potential PET-MAD-S 1.6, 3 runs (113 atoms): 2,453 to 3,101 s each on 32 vCPUs (AMD EPYC, Intel Xeon).", "r²SCAN single points, relaxations and vibrations at the guest's sites, in VASP, 3 runs (113 atoms): 1,316 to 1,505 s each on 32 vCPUs (AMD EPYC, Intel Xeon).", "final r²SCAN single point without spin, in VASP, 9 runs (112 to 113 atoms): 630 to 1,102 s each on 32 vCPUs (AMD EPYC, Intel Xeon).", "final r²SCAN single point with spin, in VASP, 3 runs (112 atoms): 1,474 to 1,540 s each on 32 vCPUs (AMD EPYC).", "r²SCAN single points with and without spin, in VASP, 6 runs (113 atoms): 439 to 624 s each on 16 vCPUs (AMD EPYC, Intel Xeon).", "final PBEsol single point without spin, in VASP, 9 runs (112 to 113 atoms): 264 to 558 s each on 32 vCPUs (AMD EPYC, Intel Xeon).", "final RPBE single point without spin, in VASP, 9 runs (112 to 113 atoms): 331 to 426 s each on 32 vCPUs (AMD EPYC, Intel Xeon).", "r²SCAN relaxation of the glass with its guest taken out, in VASP, 6 runs (112 atoms): 208 to 915 s each on 16 vCPUs (AMD EPYC).", "r²SCAN single points, saddles and vibrations along the guest's chains of hops, in VASP, 3 runs (113 atoms): 5,523 to 28,972 s each on 32 vCPUs (Intel Xeon).", "the guest in the host's atoms' places, on the learned potential PET-MAD-S 1.6, 3 runs (113 atoms): 1,521 to 3,266 s each on 32 vCPUs (AMD EPYC).", "r²SCAN single points of the guest's gas or crystal, in VASP (1 atoms): 38 s on 16 vCPUs (Intel Xeon).", "PBEsol single points of the guest's gas or crystal, in VASP (1 atoms): 30 s on 16 vCPUs (AMD EPYC).", "RPBE single points of the guest's gas or crystal, in VASP (1 atoms): 28 s on 16 vCPUs (AMD EPYC)."]}